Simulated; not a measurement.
{"formula": "Ni3GeS4", "space_group": "C2", "property": "magnetic ground state among collinear orders", "method": {"name": "r²SCAN", "program": "dft", "known_error": "On insulators without a U in our tests, it told rightly whether a magnet has a net moment or is an antiferromagnet in 124 of 135, missed measured ordered moments by 0.4 μB on average, and gave an order to 9 of 22 that really have none. Its competing phases and elements may have used any of our builds. Put on one zero, their energies agreed within 0.13 meV per atom in nine of ten, but about one magnetic run in fifty ended in another state."}, "notes": ["The moments are spins alone, and a site's is that within a sphere whose radius is about 0.4 of its atom's shortest bond.", "A label such as Ni1 counts that element's sites, in the structure's order.", "r²SCAN's large moments can open a gap in a chalcogenide or pnictide of Fe, Co or Ni that is really a metal, as FeSe is, though a real gap may also be over twice as wide."], "caution": "Some of these results are doubtful; see the notes after them.", "structure": {"cell": {"a": 11.519, "b": 5.032, "c": 5.165, "beta": 114.03}, "sites": [["Ni", "2a", 0, 0, 0], ["Ni", "4c", 0.2476, 0.4577, 0.2177], ["Ge", "2b", 0, 0.4581, 0.5], ["S", "4c", 0.1174, 0.7131, 0.8791], ["S", "4c", 0.1372, 0.2006, 0.3948]], "relaxed_in": "r²SCAN", "starting_structure": "a calculated one from the Open Quantum Materials Database"}, "values": {"magnetic_order": "antiferromagnetic", "kind_of_order_is_decided_in_this_method": true, "net_moment_μB_per_formula_unit": 0.0, "site_moments_μB": {"Ni1": [1.03, -1.03], "Ni2": [0.93, -0.93], "S1": [0.1, -0.1]}, "list_of_orders": [{"order": "the ground state's order (spins opposed in half of the Ni–Ni pairs at 3.61 Å, 1/4 at 3.66 Å and half at 5.27 Å)", "energy_meV_per_magnetic_atom": -10.5}, {"order": "spins opposed in none of the Ni–Ni pairs at 3.61 Å, half at 3.66 Å and all at 5.27 Å", "energy_meV_per_magnetic_atom": -9.7}, {"order": "parallel spins", "energy_meV_per_magnetic_atom": 0}, {"order": "spins opposed in all of the Ni–Ni pairs at 3.61 Å, half at 3.66 Å and none at 5.27 Å (0.6 μB on Ni)", "energy_meV_per_magnetic_atom": 9.5}]}, "ground_state": {"method": "r²SCAN", "program": "dft", "energy_above_hull_meV_per_atom": 54}, "notes_on_the_results": {"notes": ["By their coarse meshes of k-points, the list's energies can be several meV off.", "The crystal's relaxation began in space group I-42m with 8 atoms in the primitive cell, and didn't keep that symmetry.", "Spins are parallel out to 3.77 Å, and opposed in all of the Ni2–Ni2 pairs at 3.84 Å and in all of the Ni1–Ni2 pairs at 3.91 Å. The spins form (001) layers 1.0 to 2.7 Å apart, three up and three down. In the usual tetragonal axes of the undistorted crystal, they are (101) layers.", "This is the lowest state found from 16 collinear starts. The list's distances and energies, per Ni, are from rougher runs with fewer k-points, on one structure from earlier in the search, far from the final one. With the two compared states relaxed and with the full k-points, this state lies 43 meV per Ni below the state that parallel spins led to. Some spins of a parallel start turned over by themselves, so there is no relaxed parallel state to compare with. The list leaves out further states, from +17.9 up.", "This order ends lower than in the list, after a relaxation that strains the crystal by up to 2.9% and shifts atoms by up to 0.19 Å."]}}